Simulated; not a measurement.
{"formula": "Pt2SnS6", "space_group": "C2/m", "property": "point defect", "of": {"defect": "S on Sn's site"}, "method": {"name": "HSE06 supercell at one k-point, with the atoms held where r²SCAN+rVV10 left them after a search in PBEsol, and corrected for its size", "program": "VASP 6.6.1, with our DFT code for the band gap and the permittivities, and pydefect 0.10.1 for the correction"}, "notes": ["Charges from +2 to 0 were calculated, in a supercell of 54 atoms whose images lie 10.7 Å apart. There, at one mean-value k-point, away from Γ, VASP relaxed ten defect structures with PBEsol, and then, with r²SCAN+rVV10, the best at each charge that the defect held. A relaxation stops, often at its first step in the second functional, once it is predicted to gain under 4 meV more in the first or 8 meV in the second, and that gain is counted. One that runs out of steps may have up to 50 meV left. The size correction (after Kumagai and Oba) uses a static permittivity of 6.4 to 16.0 by axis.", "Only the nearest neighbours are listed, so longer bonds may be left out.", "The remaining notes are on the crystal's structure and ground state.", "The gap in r²SCAN+rVV10 is typically 20 to 30% too narrow, by our tests."], "caution": "Some of these results are doubtful; see the notes after them.", "structure": {"cell": {"a": 11.417, "b": 3.579, "c": 9.937, "beta": 113.78}, "sites": [["Pt", "4i", 0.3312, 0, 0.6641], ["Sn", "2a", 0, 0, 0], ["S", "4i", 0.0165, 0, 0.2647], ["S", "4i", 0.3206, 0, 0.42], ["S", "4i", 0.3257, 0, 0.9016]], "relaxed_in": "r²SCAN+rVV10", "starting_structure": "a calculated one from the Alexandria database"}, "values": {"host_band_gap_eV": 1.93, "stable_charges": [1, 0], "further_charges_may_be_stable": true, "transition_levels": [{"charges": "+1/0", "above_valence_band_eV": 0.43, "below_conduction_band_eV": 1.49}]}, "ground_state": {"method": "r²SCAN+rVV10", "program": "our DFT code", "energy_above_hull_meV_per_atom": 0, "magnetic_order": "none"}, "notes_on_the_results": {"notes": ["VASP then ran HSE06 on three of the defect's structures and on the perfect cell, with the atoms held. Those are the states that were stable in r²SCAN or might become so, and the hybrid hasn't tested any other charge. The valence-band top is the perfect cell's highest level, moved by r²SCAN's step from its k-point to the true top, and the gap of 1.9 eV is HSE06's by our DFT code. These values leave out spin–orbit coupling, which widens the ground state's gap by 0.02 eV.", "As the Fermi level rises through the gap, the defect's charge goes from +1 to 0. (+1/0) lies 0.43 eV above the valence-band top and 1.49 eV below the conduction-band bottom. No negative state was found to be stable in the gap.", "Counting from the valence-band top, the study from r²SCAN+rVV10's energies, in the same gap, has (+2/+1) at 0.00 eV; (+1/0) at 0.42 eV.", "At a charge of +1, with one unpaired electron and 69% of the atoms' spin on six S, it has 6 S at 2.40 Å, where Sn had 6 S at 2.56 Å. At a charge of 0, it has 6 S at 2.44 to 2.47 Å, where Sn had 6 S at 2.56 Å.", "No run was made at a negative charge, since the search stops where PBEsol shows no level of the defect's own for more electrons, so such a state isn't ruled out."], "on_the_method": {"known_error": "This sort of defect wasn't checked systematically, but donors' levels deeper than 0.1 eV were 0.3 eV from measured ones on average, and anion vacancies' 0.5 eV."}}, "run_times": {"this_property": ["Our DFT code, r²SCAN single point, 2 runs (9 atoms): 9 s (54 k-points) and 17 s (240 k-points) on 4 vCPUs (AMD EPYC).", "Our DFT code, r²SCAN single point with band energies, 4 runs (9 atoms, 54 k-points): from 10 s (bands at 15 k-points) to 17 s (bands at 103 k-points) on 4 vCPUs (AMD EPYC), summing to 50 s.", "Our DFT code, HSE06 single point with band energies (9 atoms, 120 k-points, bands at 8 k-points): 2.9 min on 16 vCPUs (Intel Xeon).", "Our DFT code, r²SCAN single point with band energies (9 atoms, 135 k-points, bands at 4 k-points): 14 s on 4 vCPUs (Intel Xeon).", "Our DFT code, r²SCAN DFPT Γ-point phonons, permittivity and Born charges with their ground state (9 atoms, 120 k-points, further k-points of its own for the field's response): 1.8 min on 16 vCPUs (Intel Xeon).", "pydefect, finite-size charge corrections, 9 runs: 2 to 5 s each on 4 vCPUs (Intel Xeon), summing to 29 s.", "Its runs, timed or not, include those on the perfect crystal, and the semilocal search for the defect's structures."]}}